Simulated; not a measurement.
{"formula": "NaTcO4", "space_group": "I4_1/a", "property": "Seebeck coefficient against doping and temperature", "of": {"carriers": "holes"}, "method": {"name": "Boltzmann equation at a constant relaxation time, on HSE06's bands with spin–orbit coupling, as our own script fitted them to its levels and r²SCAN's", "program": "The DFT code and BoltzTraP2 26.3.1", "known_error": "In our only tests with gaps over 1 eV in r²SCAN, on three oxides and TiCoSb, whose gaps reach 2.2 eV, it fell short of all 14 measured coefficients, typically by a third."}, "notes": ["BoltzTraP2 interpolated the bands from 89 k-points that symmetry leaves distinct, and misses further points near the edges by about 2 meV.", "Each mass is that of one parabolic band with as many holes and the same conductivity or Seebeck coefficient.", "The values without an axis are for grains of all orientations side by side.", "While one sign of carrier conducts, the coefficient depends on how the relaxation time changes with energy, and not on its length. The second set of values has scattering in proportion to the density of states, which in doped crystals missed measurements by more, nearly always falling short, and sometimes had the wrong sign.", "Doping only moves the Fermi level in the static crystal's bands, which is crude at 10²¹ per cm³. Phonon drag and polarons are left out, and whether the crystal can be so doped or so heated isn't calculated.", "The remaining notes are on the crystal's structure and ground state.", "The gap in r²SCAN is typically 20 to 30% too narrow, by our tests."], "caution": "Some of these results are doubtful; see the notes after them.", "values": {"net_doping_per_cm3": [1e+18, 1e+19, 1e+20, 1e+21], "seebeck_coefficient_microvolt_per_K": {"300 K": [755, 557, 360, 178], "600 K": [845, 647, 449, 255], "900 K": [889, 691, 493, 296]}, "seebeck_coefficient_with_scattering_by_density_of_states_microvolt_per_K": {"300 K": [677, 479, 284, 112], "600 K": [786, 587, 390, 201], "900 K": [847, 649, 451, 257]}, "seebeck_coefficient_by_axis_microvolt_per_K": {"a": {"300 K": [760, 562, 365, 181], "600 K": [847, 649, 451, 256], "900 K": [886, 688, 489, 292]}, "c": {"300 K": [740, 541, 345, 165], "600 K": [837, 639, 442, 249], "900 K": [902, 704, 506, 311]}}, "conductivity_over_relaxation_time_1e18_per_ohm_m_s": {"300 K": [0.0064, 0.064, 0.63, 5.9], "600 K": [0.0047, 0.047, 0.47, 4.5], "900 K": [0.0039, 0.039, 0.38, 3.7]}, "conductivity_over_relaxation_time_by_axis_1e18_per_ohm_m_s": {"a": {"300 K": [0.0073, 0.073, 0.72, 6.8], "600 K": [0.0056, 0.056, 0.56, 5.4], "900 K": [0.0046, 0.046, 0.45, 4.4]}, "c": {"300 K": [0.0045, 0.045, 0.44, 3.9], "600 K": [0.003, 0.03, 0.3, 2.8], "900 K": [0.0025, 0.025, 0.25, 2.4]}}, "fermi_level_below_the_valence_band_top_eV": {"300 K": [-0.16, -0.1, -0.04, 0.03], "600 K": [-0.39, -0.27, -0.15, -0.02], "900 K": [-0.63, -0.46, -0.28, -0.09]}, "conductivity_mass_in_electron_masses": {"300 K": [4.4, 4.4, 4.5, 4.8], "600 K": [5.9, 5.9, 6.0, 6.2], "900 K": [7.3, 7.3, 7.3, 7.5]}, "seebeck_mass_in_electron_masses": {"300 K": [7.6, 7.6, 7.6, 7.9], "600 K": [7.6, 7.6, 7.6, 7.6], "900 K": [7.1, 7.1, 7.1, 7.1]}, "highest_power_factor_over_relaxation_time_1e10_W_per_m_K2_s": {"300 K": 18, "600 K": 29, "900 K": 33}, "doping_at_that_power_factor_per_cm3": {"300 K": 1e+21, "600 K": 1e+21, "900 K": 1e+21}, "seebeck_coefficient_at_that_power_factor_microvolt_per_K": {"300 K": 178, "600 K": 255, "900 K": 296}, "gap_of_these_bands_eV": 4.2}, "structure": {"origin_choice": 2, "cell": {"a": 5.305, "c": 11.659}, "sites": [["Na", "4a", 0, 0.25, 0.125], ["Tc", "4b", 0, 0.25, 0.625], ["O", "16f", 0.133, 0.0177, 0.7078]], "relaxed_in": "r²SCAN", "starting_structure": "a calculated one from the Open Quantum Materials Database"}, "ground_state": {"method": "r²SCAN", "program": "dft", "energy_above_hull_meV_per_atom": 0, "magnetic_order": "none"}, "notes_on_the_results": {"notes": ["The bands are r²SCAN's, corrected by a fit to HSE06's own levels at 39 k-points. Near the edges the fit misses a point that is left out of it by about 2 meV, on average.", "The bands have a gap of 4.20 eV, against a gap of 3.18 eV in r²SCAN with spin–orbit coupling.", "Within 0.3 eV of their top, the valence bands have maxima at Γ (one valley, shared by 2 bands), at a point near k = (0, 0, 0.48) (2 valleys, 0.12 eV lower), at the zone-boundary point k = (0, 0, 1) (one valley, 0.21 eV lower) and at a point near k = (0, 0, 0.83) (2 valleys, 0.27 eV lower). Here k is in the reciprocal axes of the conventional cell. Valleys with a barrier of under 15 meV between them count as one.", "The highest power factor is sought among the dopings of 10¹⁷ to 10²¹ per cm³ that give the coefficient the carriers' own sign, and leave the Fermi level within 0.5 eV of the gap. At 300, 600 and 900 K it is still rising at one of those limits.", "The remaining notes are on the crystal's structure and ground state.", "Learned potentials relaxed some other structures of this formula and put them higher, and DFT didn't calculate them, so one may still be lower."]}, "run_times": {"this_property": ["r²SCAN+SOC single point with band energies, 4 runs (12 atoms, 75 k-points): from 7 s (bands at 8 k-points) to 13 s (bands at 55 k-points) on 16 vCPUs (AMD EPYC), summing to 38 s.", "Gaussian-process model of a hybrid's correction to the bands, 3 runs: 1 s each on 4 vCPUs, summing to 3 s.", "HSE06+SOC single point with band energies, 2 runs (12 atoms, 32 k-points, light settings): 66 s (bands at 13 k-points) and 85 s (bands at 18 k-points) on 16 vCPUs (AMD EPYC).", "BoltzTraP2, band interpolation and Boltzmann transport (12 atoms, 13 bands, 89 irreducible k-points): 6 s on 4 vCPUs (Intel Xeon).", "BoltzTraP2, band interpolation and search for valleys (12 atoms, 13 bands, 89 irreducible k-points): 2 s on 4 vCPUs (AMD EPYC).", "Together these used 51 vCPU-minutes."]}}